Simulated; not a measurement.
{"formula": "ZrMnRh4Zn2", "space_group": "P4/mmm", "property": "electric field gradients and quadrupole couplings", "method": {"name": "r²SCAN", "program": "dft", "known_error": "In our tests on 74 crystals, none a known magnet or with a U, 83 quadrupole couplings lay typically 10% from the measured ones, but small ones can be far off, and in four salts with nearly degenerate d orbitals Fe's Mössbauer splittings were mostly 1.6 to 3 times too large."}, "notes": ["The gradients are for atoms at rest. Vzz is the tensor's principal value of largest size. A coupling is the size of eQVzz/h, for the isotope's tabulated quadrupole moment Q (Stone, IAEA, INDC(NDS)-0833, 2021). A site's number counts its element's sites in the structure's order.", "The remaining notes are on the crystal's structure and ground state.", "r²SCAN can give a metal moments that are too large, or that the real one lacks, and can choose the wrong order."], "caution": "Some of these results are doubtful; see the notes after them.", "values": {"sites": {"Zr": {"Vzz_1e21_V_per_m2": -0.16, "asymmetry": 0.04, "isotope": "91Zr", "quadrupole_coupling_size_MHz": 0.688, "highest_NQR_line_MHz": 0.206}, "Mn": {"Vzz_1e21_V_per_m2": -0.49, "asymmetry": 0.88, "Vzz_axis": "at right angles to c", "isotope": "55Mn", "quadrupole_coupling_size_MHz": 3.9, "highest_NQR_line_MHz": 1.05}, "Rh": {"Vzz_1e21_V_per_m2": -2.3, "asymmetry": 0.58}, "Zn1": {"Vzz_1e21_V_per_m2": 0.14, "asymmetry": 0.27, "isotope": "67Zn", "quadrupole_coupling_size_MHz": 0.411, "highest_NQR_line_MHz": 0.121}, "Zn2": {"Vzz_1e21_V_per_m2": 0.06, "asymmetry": 0.88, "isotope": "67Zn", "quadrupole_coupling_size_MHz": 0.168, "highest_NQR_line_MHz": 0.045}}}, "structure": {"cell": {"a": 4.333, "c": 6.15}, "sites": [["Zr", "1a", 0, 0, 0], ["Mn", "1d", 0.5, 0.5, 0.5], ["Rh", "4i", 0, 0.5, 0.2606], ["Zn", "1b", 0, 0, 0.5], ["Zn", "1c", 0.5, 0.5, 0]], "relaxed_in": "r²SCAN", "starting_structure": "a calculated one from the Open Quantum Materials Database"}, "ground_state": {"method": "r²SCAN", "program": "dft", "energy_above_hull_meV_per_atom": 0, "magnetic_order": "antiferromagnetic"}, "notes_on_the_results": {"notes": ["By Löwdin's projections, Mn's d orbitals hold 5.48 electrons, and dxy + dx²−y² − (dxz + dyz)/2 − dz² is −0.01, with z along the axis of Vzz. These counts move charge from anions to cations, so they compare only between sites with like neighbours, and to about 0.03 electron. A positive imbalance makes Vzz more positive, but uneven p orbitals, which aren't counted, often outweigh it.", "At Zr, Rh, Zn1 and Zn2, a coarser mesh of k-points may change the gradient by up to a quarter, or by 0.04 × 10²¹ V/m² where it is small.", "The gradients are those of the magnetic state, whose order, uneven filling of the orbitals or slight distortion can give a site a gradient or an asymmetry that the structure's symmetry forbids. Where it makes a site's atoms differ, the largest is given. Vzz runs from −2.30 to −1.93 at Rh. An NQR line leaves out the hyperfine field of that order, which would split it.", "Where the asymmetry is near 1, Vzz's sign and axis say little."]}, "run_times": {"this_property": ["r²SCAN single point with electric field gradients, 2 runs (16 atoms, spin-polarised): 28 s (384 k-points) and 35 s (864 k-points) on 16 vCPUs (AMD EPYC).", "r²SCAN single point (16 atoms, 384 k-points, spin-polarised): 30 s on 16 vCPUs (AMD EPYC).", "Together these used 25 vCPU-minutes."]}}